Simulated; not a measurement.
{"formula": "Ti2GeSi", "space_group": "P2_1/m", "property": "core-level shift in X-ray photoemission", "of": {"line": "Ti 2p", "reference": "titanium, in space group 194"}, "method": {"name": "r²SCAN without spin–orbit coupling, with a core electron lifted to the Fermi level on one atom in a supercell of 32 atoms, and the valence electrons relaxed (ΔSCF). Our own script subtracts the reference crystal's result", "program": "VASP 6.6.1", "known_error": "In our tests on 43 lines of metals it missed the measured shifts by 0.3 eV on average, and Pd's and Pt's in intermetallics were about 0.6 too high."}, "notes": ["The sites of Ti are numbered as the structure lists them, and a value without a site is the mean over its atoms.", "A positive shift is a higher binding energy than the reference's. The initial-state part is from the level's depth in the ground state, and the screening part is positive where the hole is screened less well than in the reference. Satellites, vibrations and surfaces are left out.", "The level's depth is from the crystal's own cell, and the screening part from two runs of the supercell with the same settings, with the hole and without. There the hole's atom is a species of its own, and the others may have softer PAW files.", "The reference was calculated at its measured structure."], "values": {"binding_energy_from_the_fermi_level_eV": 454.02, "binding_energy_shift_eV": 0.22, "initial_state_part_eV": 0.17, "screening_part_eV": 0.05, "binding_energy_from_the_fermi_level_by_site_eV": {"Ti1": 454.03, "Ti2": 454.01}, "binding_energy_shift_by_site_eV": {"Ti1": 0.23, "Ti2": 0.21}, "initial_state_part_by_site_eV": {"Ti1": 0.16, "Ti2": 0.17}, "screening_part_by_site_eV": {"Ti1": 0.07, "Ti2": 0.04}, "counted_from": "the Fermi level", "reference_counted_from": "the Fermi level"}, "structure": {"cell": {"a": 5.04, "b": 3.675, "c": 6.623, "beta": 90.23}, "sites": [["Ti", "2e", 0.126, 0.25, 0.1672], ["Ti", "2e", 0.3637, 0.25, 0.6872], ["Ge", "2e", 0.8379, 0.25, 0.5505], ["Si", "2e", 0.6421, 0.25, 0.043]], "relaxed_in": "r²SCAN", "starting_structure": "an ordered model of a disordered alloy, made by putting other elements into a structure from the Materials Project or the Crystallography Open Database and relaxing it with the learned potential PET-OMat"}, "ground_state": {"method": "r²SCAN", "program": "our DFT code", "energy_above_hull_meV_per_atom": 15, "magnetic_order": "none"}, "run_times": {"this_property": ["VASP, r²SCAN ground state with its core levels, 2 runs: 37 s (2 atoms, 6,776 k-points) and 3.0 min (8 atoms, 700 k-points) on 16 vCPUs (AMD EPYC).", "VASP, r²SCAN ΔSCF core-level binding energy from a ground state and a core-hole run, 3 runs: from 7.5 min to 9.8 min (both of those: 32 atoms, 60 k-points) on 16 vCPUs, summing to 26 min.", "Together these used 7.8 vCPU-hours.", "Its runs, timed or not, include those on its reference."]}}